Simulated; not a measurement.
{"formula": "Ni2CuGe4", "space_group": "R-3m", "property": "electric field gradients and quadrupole couplings", "method": {"name": "r²SCAN", "program": "our DFT code", "known_error": "In our tests on 74 crystals, 83 quadrupole couplings of various elements lay typically 10% from the measured ones, and within 25% four times in five, though small ones can be far off."}, "notes": ["The gradients are for atoms at rest. Vzz is the tensor's principal value of largest size. A coupling is the size of eQVzz/h, for the isotope's tabulated quadrupole moment Q (Stone, IAEA, INDC(NDS)-0833, 2021). A site's number counts its element's sites in the structure's order.", "The gradient at Ni is less sure than the known error says. In our repeats of gradients over 0.3 × 10²¹ V/m² that passed our other checks, our DFT code's and VASP's sizes differed by over a quarter at 17 of 48 sites of Ni and 12 of 44 of Ir, against 4% of all others."], "caution": "Some of these results are doubtful; see the notes after them.", "values": {"sites": {"Ni": {"Vzz_1e21_V_per_m2": 0.18, "asymmetry": 0.0, "isotope": "61Ni", "quadrupole_coupling_size_MHz": 0.694, "highest_NQR_line_MHz": 0.347}, "Cu": {"Vzz_1e21_V_per_m2": -5.13, "asymmetry": 0.0, "Vzz_axis": "along c (towards a neighbouring Ni)", "isotope": "63Cu", "quadrupole_coupling_size_MHz": 27.3, "highest_NQR_line_MHz": 13.6}, "Ge1": {"Vzz_1e21_V_per_m2": 2.28, "asymmetry": 0.0, "isotope": "73Ge", "quadrupole_coupling_size_MHz": 10.8, "highest_NQR_line_MHz": 1.8}, "Ge2": {"Vzz_1e21_V_per_m2": 7.76, "asymmetry": 0.0, "isotope": "73Ge", "quadrupole_coupling_size_MHz": 36.8, "highest_NQR_line_MHz": 6.13}}}, "structure": {"cell": {"a": 3.829, "c": 24.426}, "sites": [["Ni", "6c", 0, 0, 0.0989], ["Cu", "3a", 0, 0, 0], ["Ge", "6c", 0, 0, 0.1993], ["Ge", "6c", 0, 0, 0.3874]], "relaxed_in": "r²SCAN", "starting_structure": "a calculated one from the Alexandria database"}, "ground_state": {"method": "r²SCAN", "program": "our DFT code", "energy_above_hull_meV_per_atom": 59, "magnetic_order": "none"}, "notes_on_the_results": {"notes": ["By Löwdin's projections, Cu's d orbitals hold 9.67 electrons, and dxy + dx²−y² − (dxz + dyz)/2 − dz² is +0.01, with z along the axis of Vzz. These counts move charge from anions to cations, so they compare only between sites with like neighbours, and to about 0.03 electron. A positive imbalance makes Vzz more positive, but uneven p orbitals, which aren't counted, often outweigh it.", "At Ni, Ge1 and Ge2, a coarser mesh of k-points may change the gradient by up to a quarter, or by 0.04 × 10²¹ V/m² where it is small."]}, "run_times": {"this_property": ["Our DFT code, r²SCAN single point with electric field gradients, 2 runs (7 atoms): 12 s (2,646 k-points) and 19 s (4,624 k-points) on 16 vCPUs (AMD EPYC).", "Our DFT code, r²SCAN single point (7 atoms, 968 k-points): 25 s on 4 vCPUs (AMD EPYC).", "Together these used 9.9 vCPU-minutes."]}}